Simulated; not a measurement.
{"formula": "LaCoGa2", "space_group": "Cmcm", "property": "relaxed structure and formation energy", "method": {"name": "r²SCAN", "program": "dft", "known_error": "On alloys and other crystals with few anions or none in our tests, it missed measured formation enthalpies by 0.05 eV per atom and volumes by 1.5% on average. Its competing phases and elements may have used any of our builds. Put on one zero, their energies agreed within 0.13 meV per atom in nine of ten, but about one magnetic run in fifty ended in another state."}, "notes": ["A learned potential took the relaxation's first steps, and DFT finished it. No distortion of lower symmetry was looked for, except any that an order of spins or orbitals brings, so the crystal may be unstable against one.", "The hull is built from a list of measured and predicted phases of these elements, in the same method. Most of those were relaxed by a learned potential and then loosely by DFT, which in a few left the potential's cell as it was.", "In our tests the cohesive energies of 22 transition metals missed by 0.4 eV per atom on average, and a compound carries its elements' errors in proportion.", "The states at the Fermi level are averaged over about 0.1 eV.", "The formation energy is relative to double hcp La, ferromagnetic fcc Co (lower in r²SCAN than its usual form) and α-Ga.", "r²SCAN puts the magnetic metals Cr, Fe and Co too low in energy beside many of their compounds, so one that has been made can seem unstable, most of all where that element is among its competing phases. In our tests, the formation energies of CoSb, Co₂P, Zr₂Co, HfCo₂, FeGe, FeSi and Cr₃Si lay about 0.1 to 0.2 eV per atom above measured ones, but those of Pt's alloys with Cr or Fe (CrPt₃, FePt, FePt₃ and Fe₃Pt) lay about as far below."], "values": {"formation_energy_eV_per_atom": -0.453, "energy_above_hull_meV_per_atom": 162, "cohesive_energy_eV_per_atom": 4.04, "band_gap_eV": 0.0, "states_at_fermi_level_per_eV_per_atom": 0.61, "unenhanced_sommerfeld_coefficient_mJ_per_K2_per_mol_of_atoms": 1.45, "density_g_per_cm3": 7.48, "volume_Å3_per_atom": 18.71, "magnetic_order": "none", "dimensions_of_bonding": 3, "is_polar": false, "nearest_neighbours_Å": {"Co–Ga": 2.5, "La–Co": 2.63}, "neighbours": {"La": "3 Co (1 at 2.63 and 2 at 3.25 Å), 10 Ga (2 at 3.20, 4 at 3.23 and 4 at 3.36 Å) and 2 La at 3.69 Å", "Co": "6 Ga (4 at 2.50 and 2 at 2.51 Å) and 3 La (1 at 2.63 and 2 at 3.25 Å)", "Ga": "3 Co (2 at 2.50 and 1 at 2.51 Å), 3 Ga (2 at 2.73 and 1 at 2.78 Å) and 5 La (1 at 3.20, 2 at 3.23 and 2 at 3.36 Å)"}, "lowest_mixture_of_other_formulas": [{"formula": "LaGa2", "space_group": "P6/mmm", "share_of_atoms": 0.75, "formation_energy_eV_per_atom": -0.819, "structure_is_from": "the Materials Project"}, {"formula": "Co", "share_of_atoms": 0.25}], "energy_above_that_mixture_meV_per_atom": 162}, "structure": {"cell": {"a": 4.098, "b": 10.295, "c": 7.098}, "sites": [["La", "4c", 0, 0.0492, 0.25], ["Co", "4c", 0, 0.7941, 0.25], ["Ga", "8f", 0, 0.329, 0.0544]], "relaxed_in": "r²SCAN", "before_relaxation": {"source": "a calculated one from the Alexandria database", "space_group": "Cmcm", "cell": {"a": 4.138, "b": 10.093, "c": 7.242}, "sites": [["La", "4c", 0, 0.0542, 0.25], ["Co", "4c", 0, 0.7933, 0.25], ["Ga", "8f", 0, 0.3355, 0.0535]]}}, "notes_on_the_results": {"notes": ["Another structure of this formula, one built by analogy with a form of SmCoGa₂, in space group Cmmm, lies 61 meV per atom below the crystal. That structure has a formation energy of −0.514 eV per atom and 20.0 Å³ per atom, and is listed with 8 atoms in its primitive cell. On its own mesh of k-points, that structure's gap is zero in r²SCAN.", "No lower state came from starting with parallel or opposed spins."]}, "run_times": {"relaxation_and_ground_state": ["The learned potential PET-OMat, first guess at the structure, which DFT may not use (8 atoms): 6 s on 4 vCPUs (AMD EPYC).", "r²SCAN single point, 8 runs (8 atoms): from 13 s (240 k-points, light settings) to 49 s (240 k-points, spin-polarised, light settings) on 4 vCPUs (Intel Xeon), summing to 3.1 min.", "r²SCAN single point, 4 runs (16 atoms, spin-polarised, light settings): from 9 s to 20 s (both of those: 150 k-points) on 16 vCPUs, summing to 57 s.", "r²SCAN relaxation (8 atoms, 240 k-points, 6 steps): 13 s on 16 vCPUs (Intel Xeon).", "r²SCAN single point with band energies (8 atoms, 288 k-points, bands at 244 k-points): 7 s on 16 vCPUs (AMD EPYC).", "Together these used 33 vCPU-minutes."]}}